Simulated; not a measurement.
{"formula": "La5Ni2Cu", "space_group": "I4/mcm", "property": "magnetic ground state among collinear orders", "method": {"name": "r²SCAN", "program": "dft", "known_error": "On metals of V to Ni other than oxides and halides in our tests, it told rightly whether a magnet has a net moment or is an antiferromagnet in 82 of 96, made strong magnets' net moments 14% too large on average, and gave moments to 13 of 22 that have no magnetic order. Its competing phases and elements may have used any of our builds. Put on one zero, their energies agreed within 0.13 meV per atom in nine of ten, but about one magnetic run in fifty ended in another state."}, "notes": ["The moments are spins alone, and a site's is that within a sphere whose radius is about 0.4 of its atom's shortest bond.", "A label such as La1 counts that element's sites, in the structure's order."], "caution": "Some of these results are doubtful; see the notes after them.", "structure": {"cell": {"a": 8.028, "c": 13.067}, "sites": [["La", "4c", 0, 0, 0], ["La", "16l", 0.1615, 0.6615, 0.1408], ["Ni", "8h", 0.383, 0.883, 0], ["Cu", "4a", 0, 0, 0.25]], "relaxed_in": "r²SCAN", "starting_structure": "a calculated one from the Alexandria database"}, "values": {"magnetic_order": "ferromagnetic", "kind_of_order_is_decided_in_this_method": true, "net_moment_μB_per_formula_unit": 1.31, "magnetisation_T": 0.072, "site_moments_μB": {"La1": -0.07, "La2": 0.09, "Ni": 0.1, "Cu": 0.04}, "spin_polarisation_at_fermi_level_percent": -8, "list_of_orders": [{"order": "parallel spins", "energy_meV_per_magnetic_atom": 0}, {"order": "no moments", "energy_meV_per_magnetic_atom": 8.4}]}, "ground_state": {"method": "r²SCAN", "program": "dft", "energy_above_hull_meV_per_atom": 55}, "notes_on_the_results": {"notes": ["By their coarse meshes of k-points, the list's energies can be several meV off.", "The polarisation is averaged over about 0.1 eV, and is negative since it favours the minority spin.", "DFT often gives a metal weak moments that the real one lacks, so this one's may not be real.", "This is the lowest state found from eight collinear starts. The list's distances and energies, per La or Ni atom, are from rougher runs with fewer k-points, on the structure relaxed from parallel spins. With the two compared states relaxed and with the full k-points, the best other state lies 6.2 meV per La or Ni atom higher."]}}